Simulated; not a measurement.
{"formula": "GaSb", "space_group": "F-43m", "property": "point defect", "of": {"defect": "Sb vacancy"}, "method": {"name": "DD-RSH-CAM supercell at one k-point, with the atoms relaxed from where r²SCAN+rVV10 left them after a search in PBEsol, and corrected for its size, with r²SCAN+rVV10's changes of energy in a larger supercell of 128 atoms", "program": "Our DFT code for the hybrid's energies, with VASP 6.6.1 for the search and the defect's orbitals, our DFT code for the band gap and the permittivities, and pydefect 0.10.1 for the correction", "known_error": "Seven anion vacancies' levels were 0.2 eV from measured ones on average; those tests had no larger supercell and no relaxation in the hybrid. Those checks against measurement, and any on this hybrid's levels in the notes, took its energies from VASP, and weren't repeated with our DFT code's, which are used here."}, "notes": ["Charges from +3 to −3 were calculated, in a supercell of 54 atoms whose images lie 12.9 Å apart. There, at one mean-value k-point, away from Γ, VASP relaxed 19 defect structures with PBEsol, and then, with r²SCAN+rVV10, the best at each charge that the defect held. A relaxation stops, often at its first step in the second functional, once it is predicted to gain under 4 meV more in the first or 8 meV in the second, and that gain is counted. One that runs out of steps may have up to 50 meV left. The size correction (after Kumagai and Oba) uses a static permittivity of 16.2. Across a direct gap of only 0.52 eV that permittivity may be too large, and so the correction too small.", "The remaining notes are on the crystal's structure and ground state.", "Without spin–orbit coupling, a narrow gap in r²SCAN+rVV10 of a compound of Sb, Te, Hg or Tl can be too wide as well as too narrow.", "With spin–orbit coupling a gap in r²SCAN+rVV10 is usually too narrow, so it needn't be nearer the real one than the gap without."], "caution": "Some of these results are doubtful; see the notes after them.", "structure": {"cell": {"a": 6.104}, "sites": [["Ga", "4a", 0, 0, 0], ["Sb", "4c", 0.25, 0.25, 0.25]], "relaxed_in": "r²SCAN+rVV10", "starting_structure": "a calculated one from the Materials Project"}, "values": {"host_band_gap_eV": 0.98, "stable_charges": [1, -1, -2, -3], "further_charges_may_be_stable": true, "transition_levels": [{"charges": "+1/-1", "above_valence_band_eV": 0.34, "below_conduction_band_eV": 0.64}, {"charges": "-1/-2", "above_valence_band_eV": null, "below_conduction_band_eV": null}, {"charges": "-2/-3", "above_valence_band_eV": null, "below_conduction_band_eV": null}]}, "ground_state": {"method": "r²SCAN+rVV10", "program": "our DFT code", "energy_above_hull_meV_per_atom": 0, "magnetic_order": "none"}, "notes_on_the_results": {"notes": ["VASP then relaxed the perfect cell and four of the defect's structures in DD-RSH-CAM, on the same lattice but without dispersion forces. The perfect cell's atoms hardly moved. The valence-band top is the perfect cell's highest level, moved by r²SCAN's step from its k-point to the true top, and the gap of 1.0 eV is DD-RSH-CAM's by our DFT code. These values leave out spin–orbit coupling, which narrows the ground state's gap by 0.22 eV. DD-RSH-CAM's share of exact exchange falls from 100% at short range to 7% at long range, which is the inverse of the crystal's electronic permittivity, and is half way between at 0.4 Å. Our DFT code then relaxed each of VASP's DD-RSH-CAM supercells further, with its own PAW files, starting from VASP's spins, and sought no other spin. The hybrid's structures, energies and forces, the potentials for its size corrections and the perfect cell's moves, gain and levels are all our DFT code's. VASP's runs give only the shapes and heights of the defect's orbitals, which decide whether a state counts, and the atoms' shares of the spin.", "A carrier that is widely spread in r²SCAN isn't shown to be localised in the hybrid. In so small a cell its exchange with itself and the size correction then make its level too deep, so that isn't settled. In our tests such acceptors came out 0.15 to 0.35 eV deeper than measured.", "With r²SCAN+rVV10, VASP also relaxed the states that are stable or nearly so in a larger supercell, of 128 atoms whose images lie 17.3 Å apart, and corrected them likewise. That changed their energies by +0.08 eV at +1, +0.43 eV at −1, +0.19 eV at −2 and +0.16 eV at −3. DD-RSH-CAM wasn't run in that cell, and its energies at those charges are given the same changes. A still larger cell might move a level by up to as much again, either way.", "As the Fermi level rises through the gap, the defect's charge goes from +1 to −1, then −2, then −3. (+1/−1) lies 0.34 eV above the valence-band top and 0.64 eV below the conduction-band bottom. It takes more than one electron at once (negative U), and there the charge 0 lies 0.32 eV higher by a hydrogen-like estimate. (−1/−2) isn't settled, and came out 0.52 eV above the valence-band top and 0.46 eV below the conduction-band bottom. (−2/−3) isn't settled, and came out 0.61 eV above the valence-band top and 0.37 eV below the conduction-band bottom.", "Counting from the valence-band top, the study from r²SCAN+rVV10's energies, in HSE06's gap of 0.9 eV, has (+1/−1) at 0.26 eV; (−1/−2) at 0.66 eV; (−2/−3) at 0.74 eV. That puts (+1/−1) 0.61 eV, (−1/−2) 0.21 eV and (−2/−3) 0.14 eV below HSE06's conduction-band bottom.", "At a charge of +1, its 4 nearest Ga (at first 2.64 Å away) move by up to 0.4 Å outwards and 0.4 Å inwards. At a charge of −1, its 4 nearest Ga (at first 2.64 Å away) move by up to 0.2 Å outwards and 0.9 Å inwards. At a charge of −2, with one unpaired electron and 41% of the atoms' spin on three Ga, its 4 nearest Ga (at first 2.64 Å away) move by 0.2 to 0.9 Å inwards. At a charge of −3, its 4 nearest Ga (at first 2.64 Å away) move by 0.6 to 0.9 Å inwards.", "No figures are given for its capture of a hole at a charge of −2, since the larger supercell changed the energies of the two charges very unequally, but the atoms' relaxation between them was calculated only in the smaller one.", "The study in r²SCAN has these doubts, which the hybrid hasn't tested. With the Fermi level at the conduction-band bottom, Ga on Sb's site and a distant vacancy of Ga together cost 1.6 eV less, so there this vacancy may turn into such a pair."]}, "run_times": {"this_property": ["Our DFT code, r²SCAN DFPT permittivity and Born charges with their ground state (2 atoms, 9×9×9 k-mesh, 9×9×9 k-mesh for the density and further k-points of its own for the field's response): 9 s on 4 vCPUs (AMD EPYC 9R45).", "Our DFT code, RPA@r²SCAN dielectric matrix at one q-point with its ground state (2 atoms, 2×2×2 k-mesh, 510 empty bands, 150 eV screening cutoff): 3 s on 4 vCPUs (AMD EPYC).", "Our DFT code, DD-RSH-CAM single point (2 atoms, 7×7×7 k-mesh): 11 s on 16 vCPUs (AMD EPYC).", "Our DFT code, DD-RSH-CAM's screened stand-in single point with band energies (2 atoms, 7×7×7 k-mesh, bands at 3 k-points): 22 s on 16 vCPUs (AMD EPYC).", "Our DFT code, r²SCAN single point, 2 runs (2 atoms): 3 s (6×6×6 k-mesh) and 4 s (9×9×9 k-mesh) on 4 vCPUs (AMD EPYC).", "Our DFT code, r²SCAN single point with band energies, 3 runs (2 atoms, 7×7×7 k-mesh): from 3 s (bands at 9 k-points) to 5 s (bands at 83 k-points) on 4 vCPUs (AMD EPYC), summing to 12 s.", "Our DFT code, HSE06 single point with band energies (2 atoms, 7×7×7 k-mesh, bands at 3 k-points): 19 s on 16 vCPUs (AMD EPYC).", "Our DFT code, r²SCAN DFPT Γ-point phonons, permittivity and Born charges with their ground state (2 atoms, 9×9×9 k-mesh, 9×9×9 k-mesh for the density and further k-points of its own for the field's response): 13 s on 4 vCPUs (AMD EPYC).", "pydefect, finite-size charge corrections, 32 runs: 2 to 4 s each on 4 vCPUs (AMD EPYC), summing to 81 s.", "pydefect, finite-size charge corrections, 2 runs: 2 to 4 s each on 16 vCPUs (AMD EPYC).", "Our DFT code, DD-RSH-CAM single point of a supercell, 2 runs (1 k-point): 33 s (53 atoms) and 88 s (54 atoms) on 16 vCPUs (Intel Xeon).", "Our DFT code, DD-RSH-CAM further relaxation of a supercell's atoms, 5 runs (1 k-point): from 84 s (54 atoms, 1 step) to 13 min (53 atoms, spin-polarised, 4 steps) on 16 vCPUs (Intel Xeon), summing to 21 min.", "Its runs, timed or not, include those on the perfect crystal, and the semilocal search for the defect's structures."]}}